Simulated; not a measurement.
{"formula": "RbAcCuO3", "space_group": "C2/m", "property": "magnetic ground state among collinear orders", "method": {"name": "r²SCAN", "program": "dft", "known_error": "On insulators without a U in our tests, it told rightly whether a magnet has a net moment or is an antiferromagnet in 124 of 135, missed measured ordered moments by 0.4 μB on average, and gave an order to 9 of 22 that really have none."}, "notes": ["The moments are spins alone, and a site's is that within a sphere whose radius is about 0.4 of its atom's shortest bond.", "A label such as O2 counts that element's sites, in the structure's order.", "The values with spin–orbit coupling rest on a further run, with no atom moved and the spins started along c. All the others leave it out.", "r²SCAN binds monovalent Cu in oxides too weakly against divalent Cu and the metal, by about 0.1 eV for each Cu atom in our test against measurement. So it makes Cu₂O unstable against CuO and Cu, though the real one is stable."], "caution": "Some of these results are doubtful; see the notes after them.", "structure": {"cell": {"a": 13.635, "b": 4.056, "c": 7.791, "beta": 106.28}, "sites": [["Rb", "4i", 0.1377, 0, 0.0632], ["Cu", "4i", 0.4917, 0, 0.7106], ["Ac", "4i", 0.1504, 0, 0.5861], ["O", "4i", 0.0081, 0, 0.3008], ["O", "4i", 0.3435, 0, 0.6304], ["O", "4i", 0.3619, 0, 0.2231]], "relaxed_in": "r²SCAN", "starting_structure": "a calculated one from the Alexandria database"}, "values": {"magnetic_order": "antiferromagnetic", "kind_of_order_is_decided_in_this_method": true, "net_moment_μB_per_formula_unit": 0.0, "site_moments_μB": {"Cu": [0.44, -0.44], "O2": [0.05, -0.05], "O3": [0.06, -0.06]}, "with_spin_orbit": {"sizes_of_spin_moments_μB": {"Cu": 0.44}}, "without_it_on_the_same_k_points": {"sizes_of_spin_moments_μB": {"Cu": 0.44}}, "list_of_orders": [{"order": "the ground state's order (spins opposed in all of the Cu–Cu pairs at 3.34 Å, all at 4.07 Å and all at 4.46 Å)", "energy_meV_per_magnetic_atom": -72}, {"order": "spins opposed in none of the Cu–Cu pairs at 3.34 Å, all at 4.07 Å and none at 4.46 Å", "energy_meV_per_magnetic_atom": -71}, {"order": "spins opposed in all of the Cu–Cu pairs at 3.34 Å, all at 4.07 Å and none at 4.46 Å", "energy_meV_per_magnetic_atom": -71}, {"order": "spins opposed in none of the Cu–Cu pairs at 3.34 Å, all at 4.07 Å and all at 4.46 Å", "energy_meV_per_magnetic_atom": -71}, {"order": "no moments", "energy_meV_per_magnetic_atom": 0}]}, "ground_state": {"method": "r²SCAN", "program": "dft", "energy_above_hull_meV_per_atom": 13}, "notes_on_the_results": {"notes": ["By their coarse meshes of k-points, the list's energies can be several meV off.", "Spins are opposed in all of the Cu–Cu pairs at 3.35 Å and in all at 4.06 Å. The pairs that O bridges at over 140° are Cu–O–Cu at 4.06 Å (175°), all opposed.", "This is the lowest state found from 15 collinear starts. The list's distances and energies, per Cu, are from rougher runs with fewer k-points, on the structure relaxed from parallel spins. With the two compared states relaxed and with the full k-points, this state lies 63 meV per Cu below the state without moments. In the list, the state at 0 is a metal.", "Without a U, the gap in r²SCAN of a compound with moments on an open d shell can be several times too narrow."]}}